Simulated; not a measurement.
{"formula": "GaPoBr", "space_group": "P2_1/c", "property": "relaxed structure and formation energy", "method": {"name": "r²SCAN+rVV10", "program": "our DFT code", "known_error": "On layered crystals in our tests, it missed measured formation enthalpies by 0.08 eV per atom and volumes by 1.9% on average."}, "notes": ["A learned potential took the relaxation's first steps, and DFT finished it. No distortion of lower symmetry was looked for, except any that an order of spins or orbitals brings, so the crystal may be unstable against one.", "The values with spin–orbit coupling rest on a further run, with no atom moved. All the others leave it out. In our tests on six compounds, our DFT code and VASP differed by 0.01 eV per atom on average in the coupling's effect on the formation energy.", "The hull is built from a list of measured and predicted phases of these elements, in the same method. Most of those were relaxed by a learned potential and then loosely by DFT, which in a few left the potential's cell as it was.", "Without spin–orbit coupling, which lowers free atoms of Tl, Pb, Bi and Po, the cohesive energy is too high.", "The density takes Po's mass number as 209.", "Nearly all the compounds of Po from which the hull is built are copies of like elements' compounds, so a missing competing phase is likelier than usual.", "Polonium has no stable isotope, so this crystal is radioactive.", "Without spin–orbit coupling, the gap in r²SCAN+rVV10 of a compound of Pb, Bi or Po can be far wider than the real one, as it is in PbTe and Bi₂Te₃.", "With spin–orbit coupling a gap in r²SCAN+rVV10 is usually too narrow, so it needn't be nearer the real one than the gap without."], "values": {"formation_energy_eV_per_atom": -0.563, "energy_above_hull_meV_per_atom": 20, "cohesive_energy_eV_per_atom": 2.88, "band_gap_eV": 1.81, "gap_is_direct": false, "least_direct_gap_eV": 1.82, "density_g_per_cm3": 6.07, "volume_Å3_per_atom": 32.68, "magnetic_order": "none", "formation_energy_with_spin_orbit_eV_per_atom": -0.514, "band_gap_with_spin_orbit_eV": 1.25, "least_direct_gap_with_spin_orbit_eV": 1.32, "dimensions_of_bonding": 2, "is_polar": false, "nearest_neighbours_Å": {"Ga–Br": 2.37, "Ga–Po": 2.72}, "neighbours": {"Ga": "1 Br at 2.37 Å and 3 Po (1 at 2.72, 1 at 2.74 and 1 at 2.76 Å)", "Po": "3 Ga (1 at 2.72, 1 at 2.74 and 1 at 2.76 Å)", "Br": "1 Ga at 2.37 Å"}, "shortest_distances_of_other_pairs_Å": {"Ga–Ga": 3.51}, "lowest_mixture_of_other_formulas": [{"formula": "Ga3Po3Br", "space_group": "Pnma", "share_of_atoms": 0.583, "formation_energy_eV_per_atom": -0.409, "structure_is_by_analogy": true}, {"formula": "GaBr3", "space_group": "P2_1/c", "share_of_atoms": 0.333, "formation_energy_eV_per_atom": -0.912, "structure_is_from": "the Materials Project"}, {"formula": "Po", "space_group": "P3_221", "share_of_atoms": 0.083, "formation_energy_eV_per_atom": -0.024, "lies_below_the_elements_reference": true, "structure_is_by_analogy": true}], "energy_above_that_mixture_meV_per_atom": -19}, "structure": {"cell": {"a": 7.424, "b": 7.317, "c": 8.154, "beta": 117.71}, "sites": [["Ga", "4e", 0.0341, 0.1999, 0.3983], ["Po", "4e", 0.2063, 0.6379, 0.9322], ["Br", "4e", 0.3195, 0.1153, 0.0833]], "relaxed_in": "r²SCAN+rVV10", "before_relaxation": {"source": "a guess, made by putting other elements into another crystal's structure, with its cell estimated from like compounds, by learned potentials and a fit to DFT's volumes", "space_group": "P2_1/c", "cell": {"a": 7.673, "b": 7.448, "c": 8.197, "beta": 118.4}, "sites": [["Ga", "4e", 0.0365, 0.1958, 0.3944], ["Po", "4e", 0.1947, 0.64, 0.934], ["Br", "4e", 0.3167, 0.129, 0.0841]]}}, "notes_on_the_results": {"notes": ["The strongest bonds, judged by their lengths, form layers, and the shortest contact between those is Po–Br at 3.89 Å.", "The formation energy is relative to α-Ga, simple cubic Po and solid Br₂.", "The crystal lies 20 meV per atom above another structure of this formula, one built by analogy with a form of GaTeCl, in space group Pnnm. That structure has a formation energy of −0.583 eV per atom and 32.0 Å³ per atom, and is listed with 12 atoms in its primitive cell. On its own mesh of k-points, that structure's gap is 1.7 eV in r²SCAN+rVV10.", "The relaxed crystal is itself among the listed phases, one built by analogy with a form of InTeBr.", "No moments survive from a start with parallel spins.", "The band gap is indirect, from Γ to a point near k = (0, 0.07, 0). At their nearest, the two edges' k-points lie 0.06 Å⁻¹ apart. The least direct gap lies at a point near k = (0, 0.07, 0). Here k is in the reciprocal axes of the conventional cell."]}, "run_times": {"relaxation_and_ground_state": ["The learned potential PET-MAD, first guess at the structure, which DFT may not use (12 atoms): 11 s on 4 vCPUs (Intel Xeon).", "Our DFT code, r²SCAN+rVV10 single point, 2 runs (12 atoms): 41 s (16 k-points) and 94 s (3×3×3 k-mesh, spin-polarised) on 4 vCPUs (Intel Xeon).", "Our DFT code, r²SCAN+rVV10 relaxation, 2 runs (12 atoms): 33 s (5×5×5 k-mesh, 2 steps) and 3.8 min (3×3×3 k-mesh, 20 steps) on 16 vCPUs (Intel Xeon).", "Our DFT code, r²SCAN+rVV10 single point with band energies (12 atoms, 30 k-points, bands at 85 k-points): 38 s on 16 vCPUs (Intel Xeon).", "Our DFT code, r²SCAN+rVV10 single point with band energies, 2 runs (12 atoms, 30 k-points): 48 s (bands at 20 k-points) and 63 s (bands at 15 k-points) on 4 vCPUs (Intel Xeon).", "Our DFT code, r²SCAN+rVV10+SOC single point with band energies, 2 runs (12 atoms, 16 k-points): 2.1 min (bands at 15 k-points) and 18 min (with a search for the band edges over many further k-points) on 16 vCPUs (Intel Xeon).", "Together these used 6.9 vCPU-hours."]}}